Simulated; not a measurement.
{"formula": "Sr2CdTeO6", "space_group": "P2_1/c", "property": "effective masses", "method": {"name": "r²SCAN without spin–orbit coupling or phonons, as the bare bands' conductivity masses, averaged over each edge's carriers at 300 K", "program": "The DFT code and BoltzTraP2 26.3.1", "known_error": "We have no test on bands as narrow as its holes', whose masses depend strongly on the functional, and whose real carriers often hop as small polarons, while in our tests the electrons' masses of 12 semiconductors were 8% off HSE06's."}, "notes": ["A carrier's mass is the harmonic mean over directions.", "The distance to the next band is the least at one k-point, among the states within 0.1 eV of the edge.", "Coordinates of k are in the reciprocal axes of the conventional cell.", "The remaining notes are on the crystal's structure and ground state.", "The gap in r²SCAN is typically 20 to 30% too narrow, by our tests."], "values": {"electron_mass_mₑ": 0.42, "electron_masses_by_direction_mₑ": {"along b": 0.38, "at 7° from the normal to the ab plane": 0.43, "at 7° from a": 0.46}, "electron_density_of_states_mass_mₑ": 0.42, "effective_density_of_conduction_states_at_300_K_per_cm3": 6.7e+18, "conduction_bottom_at": "Γ", "distance_to_the_next_conduction_band_eV": 2.3, "hole_mass_mₑ": 4.0, "hole_masses_by_direction_mₑ": {"along b": 3.4, "at 24° from the normal to the ab plane": 3.9, "at 11° from [10−1]": 5.4}, "hole_density_of_states_mass_mₑ": 5.8, "effective_density_of_valence_states_at_300_K_per_cm3": 3.5e+20, "valence_top_at": "zone-boundary point k = (0.5, 0.5, −0.5)", "distance_to_the_next_valence_band_eV": 0.0}, "structure": {"cell": {"a": 5.77, "b": 5.847, "c": 10.006, "beta": 125.3}, "sites": [["Sr", "4e", 0.2409, 0.0397, 0.7494], ["Cd", "2a", 0, 0, 0], ["Te", "2d", 0.5, 0, 0.5], ["O", "4e", 0.1927, 0.1903, 0.4613], ["O", "4e", 0.2685, 0.7318, 0.4544], ["O", "4e", 0.351, 0.0253, 0.2711]], "relaxed_in": "r²SCAN", "starting_structure": "a calculated one from the Open Quantum Materials Database"}, "ground_state": {"method": "r²SCAN", "program": "dft", "energy_above_hull_meV_per_atom": 0, "magnetic_order": "none"}, "notes_on_the_results": {"notes": ["Two bands meet at the valence top."]}, "run_times": {"this_property": ["r²SCAN single point with band energies, 6 runs (20 atoms, 36 k-points): from 11 s (bands at 58 k-points) to 23 s (bands at 320 k-points) on 16 vCPUs (AMD EPYC), summing to 1.7 min.", "BoltzTraP2, band interpolation and Boltzmann transport (20 atoms, 7 bands, 638 irreducible k-points): 28 s on 4 vCPUs (Intel Xeon).", "Together these used 29 vCPU-minutes."]}}